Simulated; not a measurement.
{"formula": "LaCu4AsP2", "space_group": "P4/nmm", "property": "electric field gradients and quadrupole couplings", "method": {"name": "r²SCAN", "program": "dft", "known_error": "In our tests on 74 crystals, 83 quadrupole couplings of various elements lay typically 10% from the measured ones, and within 25% four times in five, though small ones can be far off."}, "notes": ["The gradients are for atoms at rest. Vzz is the tensor's principal value of largest size. A coupling is the size of eQVzz/h, for the isotope's tabulated quadrupole moment Q (Stone, IAEA, INDC(NDS)-0833, 2021)."], "caution": "Some of these results are doubtful; see the notes after them.", "structure": {"origin_choice": 2, "cell": {"a": 5.879, "c": 7.377}, "sites": [["La", "2c", 0.25, 0.25, 0.0267], ["Cu", "8j", 0.0263, 0.0263, 0.6822], ["As", "2c", 0.25, 0.25, 0.4643], ["P", "4f", 0.75, 0.25, 0.1549]], "relaxed_in": "r²SCAN", "starting_structure": "a calculated one, made by putting other elements into a structure from the Materials Project or the Crystallography Open Database and relaxing it with the learned potential PET-OMat"}, "values": {"sites": {"La": {"Vzz_1e21_V_per_m2": -1.32, "asymmetry": 0.0, "isotope": "139La", "quadrupole_coupling_size_MHz": 6.57, "highest_NQR_line_MHz": 1.41}, "Cu": {"Vzz_1e21_V_per_m2": -1.03, "asymmetry": 0.3, "Vzz_axis": "at 72° to its shortest bond (to P)", "isotope": "63Cu", "quadrupole_coupling_size_MHz": 5.47, "highest_NQR_line_MHz": 2.77}, "As": {"Vzz_1e21_V_per_m2": null}, "P": {"Vzz_1e21_V_per_m2": 8.11, "asymmetry": 0.49}}}, "ground_state": {"method": "r²SCAN", "program": "dft", "energy_above_hull_meV_per_atom": 39, "magnetic_order": "none"}, "notes_on_the_results": {"notes": ["In 10²¹ V/m², Vzz comes out as −0.13 (asymmetry 0.00) at As. That isn't given as a value, since it changes much with the k-points.", "By Löwdin's projections, Cu's d orbitals hold 9.75 electrons, and dxy + dx²−y² − (dxz + dyz)/2 − dz² is +0.01, with z along the axis of Vzz. These counts move charge from anions to cations, so they compare only between sites with like neighbours, and to about 0.03 electron. A positive imbalance makes Vzz more positive, but uneven p orbitals, which aren't counted, often outweigh it.", "At La and P, a coarser mesh of k-points may change the gradient by up to a quarter, or by 0.04 × 10²¹ V/m² where it is small."]}, "run_times": {"this_property": ["r²SCAN single point with electric field gradients (16 atoms, 720 k-points): 14 s on 16 vCPUs (AMD EPYC).", "r²SCAN single point with electric field gradients (16 atoms, 360 k-points): 26 s on 4 vCPUs (AMD EPYC).", "r²SCAN single point (16 atoms, 360 k-points): 39 s on 4 vCPUs (AMD EPYC).", "Together these used 8.1 vCPU-minutes."]}}